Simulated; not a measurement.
{"formula": "Ti4CBi2N", "space_group": "P-3m1", "property": "optical response and colour of a metal", "method": {"name": "r²SCAN", "program": "dft", "known_error": "In our tests on 21 metals, its reflectance near 633 nm missed the measured one by 4 percentage points in the median, but by 19 to 28 in copper, TiN and AuAl₂, and in an earlier test by 38 in VN."}, "notes": ["The spectrum is that of independent particles, without local fields or spin–orbit coupling. The free electrons' damping isn't calculated, but taken as 0.1 eV. The transitions between bands are smeared by 0.1 eV, and their lifetimes, which would smooth peaks and dips, are left out.", "A reflectance is a flat surface's at normal incidence, and the colour is that of its mirror reflection in daylight. They and ε are means over polarisations. The film is free-standing and has that mean ε, and the sunlight is AM1.5G. The sphere is far smaller than the wavelength, and a value for a range is a mean over photon energy.", "The lowest plasmon is taken as the first energy at which ε₁ rises through zero with an ε₂ under 2, or under 5 if that zero is sharp. The strongest peak of energy loss can lie far higher. Over 8 eV ε₁ often grazes zero, so the plasmon can be many eV wide, and another zero could have counted. Its energy hasn't been tested against measurement."], "caution": "The crystal's structure or ground state is in some doubt; see the notes after the results.", "values": {"unscreened_plasma_energy_of_free_electrons_eV": 4.99, "least_unscreened_plasma_energy_over_polarisations_eV": 3.31, "polarisation_of_plasmon_and_onset": "across c", "lowest_plasmon_eV": 15.96, "interband_onset_eV": null, "reflectance_percent": {"450 nm": 48, "550 nm": 53, "633 nm": 55, "650 nm": 56}, "permittivity_at_633_nm": {"ε1": -2.8, "ε2": 17}, "interband_ε2": {"0.5 eV": 41, "0.75 eV": 41, "1 eV": 38, "1.25 eV": 32, "1.5 eV": 25, "2 eV": 17, "3 eV": 12, "5 eV": 12}, "plasmonic_quality_−ε1/ε2_at_633_nm": 0.16, "colour_CIELAB": {"L*": 78, "a*": 0, "b*": 5, "C*": 5}, "sunlight_absorbed_by_an_opaque_piece_percent": 40, "daylight_through_a_10_nm_film_percent": 27, "width_of_hyperbolic_range_eV": 0.0, "absorption_of_a_small_sphere_in_water_um2_per_um3": {"400 to 700 nm": 17, "700 to 1350 nm": 5.0}, "mean_interband_ε2_from_800_to_2500_nm": 35}, "structure": {"cell": {"a": 3.294, "c": 13.321}, "sites": [["Ti", "2d", "1/3", "2/3", 0.0777], ["Ti", "2d", "1/3", "2/3", 0.4282], ["C", "1a", 0, 0, 0], ["Bi", "2d", "1/3", "2/3", 0.7463], ["N", "1b", 0, 0, 0.5]], "relaxed_in": "r²SCAN", "starting_structure": "a calculated one from the Open Quantum Materials Database"}, "ground_state": {"method": "r²SCAN", "program": "dft", "energy_above_hull_meV_per_atom": 102, "magnetic_order": "none", "kind_of_order_is_decided_in_this_method": false}, "notes_on_the_results": {"notes": ["The free electrons' plasma energy is 4.99 eV (5.6 across c and 3.3 along c). The plasmon is given for light polarised across c, where the crystal conducts best. That polarisation's ε₁ first rises through zero at 3.95 eV, but with an ε₂ of 11 that is too damped to count as a plasmon. The lowest zero that is sharp, or has little loss, is the plasmon at 15.96 eV.", "Up to 8 eV, the mean ε₂ of the transitions between bands has a local peak of 15 at 4.4 eV. For light polarised across c, the ε₂ of the transitions between bands is already over 1 at 0.3 eV, the lowest energy that is looked at, so no onset is given. A clear window, in which it stays under 1 just above the plasmon, is looked for only where the plasmon lies under 5 eV.", "At 633 nm, by axis, ε is −4.7 + 18i across c and 1.1 + 17i along c. Depending on the polarisation, it reflects 58% across c and 49% along c, a contrast of 8 points by the unrounded values.", "The absorption of a small sphere of it in water has no strong, clear peak between 0.5 and 5 eV, but rises to 46 μm² per μm³ by 5 eV. The sphere's plasmon needs ε₁ near −3.5 and a small ε₂.", "From 2.55 eV to 3.94 eV, ε₁ is negative for one polarisation and positive for another, and that is the widest of several such stretches. But to count as hyperbolic it has to be larger in size than ε₂ in both, and no such range is 0.05 eV wide. Within that stretch it comes nearest at 3.60 eV, where ε is −2.7 + 12i across c and 4.7 + 8.8i along c.", "The remaining notes are on the crystal's structure and ground state.", "The magnetic order is undecided, since the lowest states are too close to rank with confidence."]}, "run_times": {"this_property": ["r²SCAN single point with independent-particle optics (8 atoms, 676 k-points, 105 bands, k·p interpolation between the k-points): 67 s on 4 vCPUs (AMD EPYC)."]}}